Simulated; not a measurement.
{"film": "amorphous In–Ga–Zn oxide (In:Ga:Zn = 1:2:1)", "defect": "a proton", "series": "Protons in whole cells of amorphous In–Ga–Zn oxides, from film to film", "method": "Plane-wave PAW DFT in our DFT code, at the one k-point (¼, ¼, ¼) and at the film's own fixed lattice. r²SCAN found the structures, with the middle of a smooth cutoff at 330 eV in the searches and then at 540 eV. HSE06, DD-PBE0 and HISS are single points at those structures, at 510 eV. DD-PBE0 has 1/ε∞ = 0.287 of exact exchange, by the film's calculated ε∞, and HISS is a double range-separated hybrid. An even number of electrons was relaxed without spin, and then tested for a lower magnetic state in r²SCAN, but not in the hybrids. \"HSE06, relaxed\" has each structure converged again in HSE06. The search alone was at the k-point (½, ½, ½). A site is named by the metals about its O in the perfect film. The proton was relaxed from three starts on every O, and from more on the lower ones, with no anneal of the film. The hydride was relaxed in holes throughout the cell, and again about the lowest. A minimum or a hop wasn't kept if its atoms that move over 0.5 Å are 20 or more, and form a chain across the cell, and so join their own images. A glass can relax for good when it's disturbed. So at low or limiting minima the defect was undone and the film relaxed, and any gain of over 0.05 eV was added back there, and at each minimum that is nearer to that film than to the first. That test can miss a gain, so a low site may still owe some of its depth to one. It can also find a gain that a form hadn't taken, which puts that form too high. H⁻ was also searched at a few single sites of the same cell, at (¼, ¼, ¼) and with its hops. The lowest of those forms count too where, after tests for a chain and for a gain, they lie clearly under the others in r²SCAN or in a hybrid's single point. At −1, H was also searched throughout the cell as a hydroxyl beside two electrons that metals trap, mostly by drawing two metals together as the O between them made way. That search was at (¼, ¼, ¼), and passed over any form whose undoing left the glass itself lower. Each such form has its own correction for images. It had no hops, so how fast it arises is unknown. Hops between those minima were then tried in rounds, the likeliest to carry the flow first, by nudged elastic bands or from guessed saddles, and each saddle was converged and relaxed down both sides. It gets the lesser of their gains, and lies no lower than either. A converged elastic band also joins its own ends, at its top, and a low one that failed to was run longer, with twice the images. A band can step over a narrow saddle or a gain, or pass through a minimum or a hop that spans the cell, and so may join its ends too low. The search paired only minima whose O lie within 3.5 Å in the perfect film, and tried at most two hops between two O. But the film can shift two O together, so a last stage also allowed pairs whose O lie further apart, and any hop that was guessed to be low. It tried those that were likely to lower the way across, in up to six rounds. The long-range barrier is the top of the lowest way that was found from a site to its own periodic image, over the cell's lowest site, without the zero-point energy. The diffusivity D is that of one defect in equilibrium on the whole periodic network, as the mean of three axes. The search aims at the lowest way in any direction, so D is often that of one channel, which repeats from cell to cell. Rates are from harmonic transition-state theory with quantum modes and no thermal expansion, times Skodje and Truhlar's tunnelling factor for a parabolic barrier. A prefactor is one saddle's rate divided by exp(−barrier/kT), so it includes the zero-point energy, which the barrier leaves out. Every method's rate has r²SCAN's prefactor, in which any other mode within 15 cm⁻¹ of zero counts as 15. The modes are the whole cell's, at the search's settings. A site's share of the time includes its vibrations' free energy, and a rate from the lowest site counts only for that site's share. Only the sites and saddles that matter most were converged at 540 eV, and have their own hybrids and modes. The rest keep the search's energies, moved as those moved on average, though a hybrid can reorder them by a few tenths of an eV. A linear fit of ours, of the hybrids' energies to interatomic distances, then picked any further minima of charge +1 that a hybrid might put under the lowest, and up to three of those were converged too. One was passed over if it lay in another relaxed film, or if its own or a neighbour's undoing showed a gain in r²SCAN, or by that fit one of over half its depth in a hybrid. No value is the fit's. It also picked saddles to converge, where their assumed heights made a hybrid's way across seem too low or too high. A step's free energy is never taken as lower than that of either end. Where unconverged minima more than halved D in that way, the weightiest were converged too. A missed hop would make D too low, and a missed deeper site too high. A real film also has rarer and deeper sites than one cell, and other defects that trap, so fewer defects should move more slowly there. A formation energy has the Fermi level at the same method's conduction edge, with the atoms at rest, counts O from ½O₂ and H from ½H₂, and has Kumagai and Oba's correction for a charge's images, as the mean over the cell's converged structures at that charge. The level is the Fermi level at which the lowest forms that were found at the two charges tie, wherever they lie in the cell. It's counted from that edge, so one in the gap is negative. D at the edge is for the Fermi level at the conduction edge, if the proton freely becomes the cell's lowest hydride or, where that was searched, its lowest hydroxyl beside two trapped electrons, which are assumed not to move. It counts H's own three modes in each. A hydride can in fact hop, which may raise it by several decades where the (+1/−1) level is in the gap, while a lower form at −1 would lower it. In, Ga and Zn count as bonded to O within 2.65, 2.35 and 2.5 Å, and to H within 2.45, 2.2 and 2.25. A bond to O is broken or made if it passes that by 0.15 Å on both sides. Each quantity is over those cells that have it. In 2 of the cells a low site came from another search, and is taken to be in equilibrium with the rest, though no hop joins it to the network.", "film's_making": "The film is modelled by 8 cubic, periodic and stoichiometric cells of 171 atoms, with no surface and no hydrogen of their own. A learned potential cooled each from a melt, at 10 K/ps from 1,900 to 700 K, at no pressure. r²SCAN relaxed the cells to zero pressure, though a cube keeps a shear stress of about 1 GPa, and aged them: it put a vacancy (neutral, and +2) or a proton at each O, or a hydride beside each metal atom, relaxed, undid that and relaxed again, and kept any form that was over 0.04 eV lower with no O–O or metal–metal bond. A wider search can still find lower ones. A sputtered or ALD film isn't made so, and its structure may differ.", "known_errors": {"sites": "In six cells of different compositions, r²SCAN's search for the proton went on with more starts at every O and about 70% more hops, which lowered the lowest site in one, by 0.06 eV. An anneal by a learned potential, of 32 ps at up to 900 K, then led to a deeper site in two, by 0.12 and 0.18 eV (9 and 15% of the long-range barrier), or in all six, by up to 0.5, if changes that span the cell count. None of those cells was of lowered density. Some of a site's depth in a hybrid may be a gain of the film's that r²SCAN lacks. The remaining tests were of defects at single sites in such films. Forms in five compositions were relaxed again in cells eight times as large, in r²SCAN at the lower cutoff and with no new search. Some bare vacancies then gave their electrons to the band, and fell by 0.4 to 1.5 eV (30% of r²SCAN's gap or more), so the small cell can hold forms that a film wouldn't. They were all three neutral ones whose filled level lay within 0.3 eV of the conduction edge, three of 13 from there to 0.7, and seven of nine at +1 within 0.6, but none of 13 deeper forms. With electrons kept at the defect, 39 levels moved by 0.05 eV (root mean square; 4% of that gap), and 81 formation energies by 0.06, but 20 others, in which more than five atoms move over 0.5 Å, by 0.18 (15%). At the same structures, 16 r²SCAN levels differed in VASP by 0.04 eV, and 40 formation energies by 0.07 (root mean squares; 3 and 5% of the gap). From each method's conduction edge, 29 levels lay on average 0.57 eV higher in r²SCAN than in the RPA with G₀W₀'s edge, and 0.40 higher in HSE06 (19 and 14% of G₀W₀'s gap). DD-PBE0's and HISS's differed from the RPA's by 2 and 5% of it (root mean squares), though their gaps are 17% wider. Those tests were made before the hydroxyl was searched at −1. With about twice the starts its energy stayed within 0.05 eV at 17 of 24 sites, fell at six, by up to 0.3 eV (about 25% of r²SCAN's gap), and rose at one, by 0.4. A site then also starts from the whole cell's other minima, which lowered about one in eight, by a median of 0.3 eV and up to 1.2. Others may be missed by as much. In cells eight times as large, 20 forms with two electrons trapped beside one H were relaxed again too. Five of the nine whose filled level lay over r²SCAN's conduction edge or within 0.3 eV of it gave them to the band, but none of 11 deeper ones. With their electrons kept, their levels moved by 0.05 eV (root mean square; 3% of r²SCAN's gap). With the hydroxyl, 13 r²SCAN levels differed in VASP by 0.02 eV (2% of the gap), and 11 lay on average 0.57 eV over the RPA's, HSE06's 0.36 over, DD-PBE0's 0.04 under and HISS's 0.06 over (19, 12, 1 and 2% of G₀W₀'s gap). The correction for images puts its whole charge at the H, which by a model of two point charges lowers its level by about 0.02 eV.", "diffusion": "In six cells of different compositions, r²SCAN's search went on with more starts at every O and about 70% more hops, but within its limits on which minima it pairs. That moved the barrier by at most 0.04 eV (3%), and D at 300 °C by at most 0.4 of a decade. An anneal by a learned potential, of 32 ps at up to 900 K, then led to a deeper site in two, by 0.12 and 0.18 eV (9 and 15% of the barrier, and about a decade in D), or in all six, by up to 0.5, if changes that span the cell count. In 14 cells the lowest site and the two weightiest saddles were converged again in a cell eight times as large, in r²SCAN at the lower cutoff and with no new search. The heights of 27 saddles moved by 0.12 eV (root mean square; 9% of the mean barrier), and by up to 0.3, while 1 didn't converge. None of those cells was of lowered density. Some of a site's depth in a hybrid may be a gain of the film's that r²SCAN lacks. The remaining tests were of single hops in such films. At the full cutoff and with opposite finite differences, 12 hops' r²SCAN prefactors moved by 0.08 of a decade (root mean square; 20%), but the harmonic approximation itself wasn't tested. At the same structures, 31 r²SCAN barriers differed in VASP by 0.05 eV (root mean square; 6%). Against the RPA at the same structures, 36 barriers of defects with H were on average 12% lower in r²SCAN, and 7 to 8% in HSE06 and DD-PBE0, while HISS's scattered by 12%. For 24 of bare vacancies, the root mean square difference was 5% in HSE06 and DD-PBE0, 10% in r²SCAN and 14% in HISS."}, "lab_check": {"sites": "We found no measured thermodynamic level or formation energy of this defect in an amorphous film, so those and their trends with composition are unchecked. r²SCAN and HSE06 make H a shallow donor in crystalline ZnO, In₂O₃ and β-Ga₂O₃, as H or muonium is observed to be, while DD-PBE0 and HISS put its (+1/−1) level 0.3 eV under β-Ga₂O₃'s conduction edge. In dense amorphous InGaZnO₄ each method makes the lowest H⁺ stabler than the lowest H⁻ up to the conduction edge, in all eight cells, and in HSE06 no neutral atom was stable at any of 58 sites, as measured carriers and muons imply. A hydroxyl beside two trapped electrons, which was searched after that check, is stabler than the cell's lowest H⁺ at the edge in one of them in DD-PBE0 and HISS, and in none in r²SCAN or HSE06. With no bar set, H⁻'s filled level there (at the 50 or so sites where it stood out from the valence band) was on average 27% shallower in HSE06 than a measured state that grows with H but may be OH's, and 3 to 6% deeper in HISS and DD-PBE0. Five of hydrogen's harmonic wavenumbers in crystalline ZnO and In₂O₃ were 5.3% from measured ones in r²SCAN (root mean square, with the stretches' anharmonicity taken out), which just misses our bar of 5%. HSE06's gap of amorphous InGaZnO₄ is 21% under measured ones, and DD-PBE0's and HISS's are 8 to 9% over.", "diffusion": "For H⁺ in crystalline In₂O₃, HSE06's diffusivity at 450 °C was 6 times the measured one, within our bar of 30 times, but its activation energy was 44% (0.21 eV) too high, which misses our bar of 25%. In amorphous InGaZnO₄, HSE06's diffusivity (a geometric mean of eight cells) was off from four measured ones by a factor of 12 (from the logarithms' root mean square), within the bar of 30, being about 12 times too low at 100 °C and 19 times too high at 400. Its activation energy was 54% (0.44 eV) over the slope through those four, which misses the bar of 25%, and the other methods' were 46 to 68% over. The search was widened after the first comparison, in which HSE06 had a factor of 14 and 61%. The four are from one study, by way of a later paper's figure, of films rich in H whose ratio we took to be 1:1:1, and don't lie on one line: deuterium's slope up to 200 °C is 0.89 eV, and H's from 300 °C is 1.29. In crystalline ZnO, where we set no bar as measured slopes disagree, HSE06's diffusivity at 300 °C was about 85 times two measured ones, which traps may lower. Models of films' anneals and transistors' drift that were built on like calculations have missed their tests against measurements."}, "density_g/cm³": 5.66, "cells": 8, "the level (+1/−1) between a cell's lowest forms, with H⁻ alone at −1, from the conduction edge, in eV": {"cells": 8, "mean": {"r²SCAN": 0.82, "HSE06": 0.65, "DD-PBE0": 0.21, "HISS": 0.3, "HSE06, relaxed": 0.61}, "standard_deviation": {"r²SCAN": 0.22, "HSE06": 0.21, "DD-PBE0": 0.21, "HISS": 0.21, "HSE06, relaxed": 0.21}, "least": {"r²SCAN": 0.45, "HSE06": 0.28, "DD-PBE0": -0.16, "HISS": -0.04, "HSE06, relaxed": 0.25}, "most": {"r²SCAN": 1.09, "HSE06": 0.91, "DD-PBE0": 0.45, "HISS": 0.53, "HSE06, relaxed": 0.88}}, "the level (+1/−1) between a cell's lowest forms, with the lower of H⁻ and a hydroxyl beside two trapped electrons, from the conduction edge, in eV": {"cells": 8, "mean": {"r²SCAN": 0.64, "HSE06": 0.43, "DD-PBE0": 0.0, "HISS": 0.15, "HSE06, relaxed": 0.39}, "standard_deviation": {"r²SCAN": 0.22, "HSE06": 0.22, "DD-PBE0": 0.22, "HISS": 0.22, "HSE06, relaxed": 0.22}, "least": {"r²SCAN": 0.26, "HSE06": 0.03, "DD-PBE0": -0.39, "HISS": -0.24, "HSE06, relaxed": 0.0}, "most": {"r²SCAN": 0.93, "HSE06": 0.71, "DD-PBE0": 0.26, "HISS": 0.33, "HSE06, relaxed": 0.67}}, "a cell's lowest formation energy at charge +1, with the Fermi level at the conduction edge, in eV": {"cells": 8, "mean": {"r²SCAN": -1.08, "HSE06": -0.89, "DD-PBE0": -0.47, "HISS": -0.6, "HSE06, relaxed": -0.85}, "standard_deviation": {"r²SCAN": 0.2, "HSE06": 0.19, "DD-PBE0": 0.18, "HISS": 0.18, "HSE06, relaxed": 0.18}, "least": {"r²SCAN": -1.36, "HSE06": -1.12, "DD-PBE0": -0.66, "HISS": -0.86, "HSE06, relaxed": -1.08}, "most": {"r²SCAN": -0.8, "HSE06": -0.61, "DD-PBE0": -0.2, "HISS": -0.35, "HSE06, relaxed": -0.59}}, "a cell's lowest formation energy at charge −1 as H⁻, with the Fermi level at the conduction edge, in eV": {"cells": 8, "mean": {"HSE06": 0.41, "DD-PBE0": -0.05, "HISS": 0.0, "HSE06, relaxed": 0.37}, "standard_deviation": {"r²SCAN": 0.34, "HSE06": 0.34, "DD-PBE0": 0.34, "HISS": 0.35, "HSE06, relaxed": 0.34}, "least": {"r²SCAN": -0.02, "HSE06": -0.16, "DD-PBE0": -0.61, "HISS": -0.59, "HSE06, relaxed": -0.18}, "most": {"r²SCAN": 0.84, "HSE06": 0.7, "DD-PBE0": 0.24, "HISS": 0.32, "HSE06, relaxed": 0.67}}, "the long-range barrier at charge +1, in eV": {"cells": 8, "mean": {"r²SCAN": 1.3, "HSE06": 1.3, "DD-PBE0": 1.33, "HISS": 1.41, "HSE06, relaxed": 1.3}, "standard_deviation": {"r²SCAN": 0.19, "HSE06": 0.18, "DD-PBE0": 0.17, "HISS": 0.14, "HSE06, relaxed": 0.18}, "least": {"r²SCAN": 0.95, "HSE06": 0.94, "DD-PBE0": 1.0, "HISS": 1.18, "HSE06, relaxed": 0.94}, "most": {"r²SCAN": 1.56, "HSE06": 1.5, "DD-PBE0": 1.52, "HISS": 1.62, "HSE06, relaxed": 1.49}}, "D's activation energy from 100 to 400 °C, in eV": {"cells": 8, "mean": {"r²SCAN": 1.21, "HSE06": 1.21, "DD-PBE0": 1.22, "HISS": 1.28, "HSE06, relaxed": 1.22}, "standard_deviation": {"r²SCAN": 0.2, "HSE06": 0.2, "DD-PBE0": 0.19, "HISS": 0.18, "HSE06, relaxed": 0.2}, "least": {"r²SCAN": 0.85, "HSE06": 0.84, "DD-PBE0": 0.85, "HSE06, relaxed": 0.84}, "most": {"r²SCAN": 1.46, "HSE06": 1.44, "DD-PBE0": 1.44, "HISS": 1.52, "HSE06, relaxed": 1.44}}, "the formation energy at charge +1 at the top of the lowest way of hops across a cell, with the Fermi level at the conduction edge, in eV": {"cells": 8, "mean": {"r²SCAN": 0.22, "HSE06": 0.41, "DD-PBE0": 0.86, "HISS": 0.81, "HSE06, relaxed": 0.45}, "standard_deviation": {"r²SCAN": 0.14, "HSE06": 0.15, "DD-PBE0": 0.16, "HISS": 0.16, "HSE06, relaxed": 0.15}, "least": {"r²SCAN": -0.06, "HSE06": 0.14, "DD-PBE0": 0.6, "HISS": 0.55, "HSE06, relaxed": 0.18}, "most": {"r²SCAN": 0.39, "HSE06, relaxed": 0.6}}, "log10 of D, in cm²/s, at 100 °C": {"cells": 8, "mean": {"r²SCAN": -18.0, "HSE06": -18.0, "DD-PBE0": -18.2, "HISS": -18.9, "HSE06, relaxed": -18.0}, "standard_deviation": {"r²SCAN": 2.5, "HSE06": 2.3, "DD-PBE0": 2.2, "HISS": 2.0, "HSE06, relaxed": 2.3}}, "log10 of D, in cm²/s, at 200 °C": {"cells": 8, "mean": {"r²SCAN": -14.5, "HSE06": -14.5, "DD-PBE0": -14.6, "HISS": -15.2, "HSE06, relaxed": -14.5}, "standard_deviation": {"r²SCAN": 2.0, "HSE06": 1.8, "DD-PBE0": 1.7, "HISS": 1.5, "HSE06, relaxed": 1.8}}, "log10 of D, in cm²/s, at 300 °C": {"cells": 8, "mean": {"r²SCAN": -12.3, "HSE06": -12.3, "DD-PBE0": -12.4, "HISS": -12.9, "HSE06, relaxed": -12.3}, "standard_deviation": {"r²SCAN": 1.6, "HSE06": 1.4, "DD-PBE0": 1.3, "HISS": 1.2, "HSE06, relaxed": 1.4}}, "log10 of D, in cm²/s, at 400 °C": {"cells": 8, "mean": {"r²SCAN": -10.7, "HSE06": -10.7, "DD-PBE0": -10.8, "HISS": -11.2, "HSE06, relaxed": -10.7}, "standard_deviation": {"r²SCAN": 1.3, "HSE06": 1.2, "DD-PBE0": 1.1, "HISS": 1.0, "HSE06, relaxed": 1.2}}, "log10 of D at the edge, in cm²/s, at 100 °C": {"cells": 8, "mean": {"r²SCAN": -18.0, "HSE06": -18.0, "DD-PBE0": -20.4, "HISS": -20.2, "HSE06, relaxed": -18.0}, "standard_deviation": {"r²SCAN": 2.5, "HSE06": 2.3, "DD-PBE0": 4.8, "HISS": 3.5, "HSE06, relaxed": 2.3}}, "log10 of D at the edge, in cm²/s, at 200 °C": {"cells": 8, "mean": {"r²SCAN": -14.5, "HSE06": -14.5, "DD-PBE0": -16.4, "HISS": -16.2, "HSE06, relaxed": -14.5}, "standard_deviation": {"r²SCAN": 2.0, "HSE06": 1.8, "DD-PBE0": 3.7, "HISS": 2.6, "HSE06, relaxed": 1.8}}, "log10 of D at the edge, in cm²/s, at 300 °C": {"cells": 8, "mean": {"r²SCAN": -12.3, "HSE06": -12.3, "DD-PBE0": -13.8, "HISS": -13.7, "HSE06, relaxed": -12.3}, "standard_deviation": {"r²SCAN": 1.6, "HSE06": 1.4, "DD-PBE0": 3.0, "HISS": 2.1, "HSE06, relaxed": 1.4}}, "log10 of D at the edge, in cm²/s, at 400 °C": {"cells": 8, "mean": {"r²SCAN": -10.7, "HSE06": -10.7, "DD-PBE0": -12.0, "HISS": -11.9, "HSE06, relaxed": -10.7}, "standard_deviation": {"r²SCAN": 1.3, "HSE06": 1.2, "DD-PBE0": 2.4, "HISS": 1.7, "HSE06, relaxed": 1.2}}, "r²SCAN's_energy_at_charge_+1,_over_its_cell's_mean,_by_the_metals_about_the_O_eV": {"In2Zn": "-0.32, with a standard deviation of 0.22 over 11 sites", "GaZn2": "-0.26, with a standard deviation of 0.27 over 17 sites", "InGaZn": "-0.22, with a standard deviation of 0.32 over 89 sites", "In2Ga": "-0.08, with a standard deviation of 0.34 over 62 sites", "In3Zn": "-0.06, with a standard deviation of 0.39 over 10 sites", "InGaZn2": "-0.05, with a standard deviation of 0.30 over 44 sites", "In2GaZn": "-0.01, with a standard deviation of 0.31 over 49 sites", "InGa2": "0.01, with a standard deviation of 0.35 over 130 sites", "GaZn3": "0.03, with a standard deviation of 0.54 over 15 sites", "In2Zn2": "0.05, with a standard deviation of 0.43 over 14 sites", "Ga3Zn": "0.05, with a standard deviation of 0.32 over 14 sites", "Ga2Zn": "0.07, with a standard deviation of 0.36 over 107 sites", "InGa3": "0.10, with a standard deviation of 0.31 over 12 sites", "Ga3": "0.10, with a standard deviation of 0.35 over 57 sites", "InGa2Zn": "0.17, with a standard deviation of 0.33 over 50 sites", "Ga2Zn2": "0.18, with a standard deviation of 0.33 over 22 sites", "In3Ga": "0.24, with a standard deviation of 0.38 over 19 sites", "In2Ga2": "0.24, with a standard deviation of 0.33 over 28 sites"}}